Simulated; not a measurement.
{"stack_from_the_bottom_up": "Cu(111) | Os2Al3(110)", "subject": "The electrical resistance and the adhesion of a clean, sharp join of two conductors, as at the floor of a via in a chip's wiring.", "series": ["Sharp joins with Cu(111) (what changes is the other conductor, and with it the match of the lattices)", "Sharp joins with Os2Al3(110) (what changes is the other conductor, and with it the match of the lattices)"], "method": {"structure": "Plane-wave PAW r²SCAN in our DFT code, at 0 K, with a smooth cutoff centred on 540 eV and no spin–orbit coupling. The slab has 110 atoms and 64 Å², with vacuum beyond it and a dipole correction. Its crystals share one plane lattice, at which each bulk was relaxed along the normal. Each lead's outer planes keep that bulk's spacing, and the upper ones move as one block. The rest was relaxed with 12 k-points in the plane and 0.2 eV of Gaussian smearing, without spin.", "search": "The learned potentials PET-MAD-XS and PET-MAD proposed forms, in 360 relaxations and short anneals. Those varied each crystal's translation and twin, and the number of each lead's atoms at its face (by whole formula units), which come from or go to its bulk. 2 of 2 independent searches ended within 0.01 J/m² of PET-MAD's lowest. r²SCAN relaxed 6 forms, and the lowest that kept both leads' crystals whole is given. The faces, their terminations and orientation, and the repeat were chosen, and not searched. The interfaces were kept sharp, so mixing and reaction weren't tried.", "resistance": "Landauer transmission at zero bias between two semi-infinite perfect crystals, from plane-wave PAW DFT in our DFT code, in r²SCAN, PBEsol, LAK (the meta-GGA of Lebeda, Aschebrock and Kümmel) and PBEsol+SOC (with spin–orbit coupling), all on one structure. The junction's potential comes from a slab of 220 atoms, with about 15 Å or more of each crystal, k-points that span 38 Å or more, a Gaussian smearing of 0.1 eV and no search for lower electronic states. Each crystal's potential comes from a bulk run of its own. The plane waves fade out smoothly around 540 eV in r²SCAN, 360 eV in PBEsol, 570 eV in LAK and 360 eV in PBEsol+SOC. The conductance per area, G, is averaged over the electrons' energies at 300 K, with the atoms at rest, and is summed over 86 inequivalent k-points in r²SCAN, on a fixed mesh of 14×12. With G₁ and G₂ the perfect crystals' ballistic conductances, the specific resistance is 1/G − (1/G₁ + 1/G₂)/2, a formula that takes the arriving electrons' directions to be randomised. 1 fΩ m² is 10⁻¹⁵ Ω m².", "adhesion": "The work of adhesion parts two materials. A bare lead is left with a perfect, pure face, for which any atoms come from or go to its bulk. Each half keeps the stack's plane lattice, and was shaken and relaxed by r²SCAN, with no search for reconstructions. The energies are single points with 26 k-points and 0.15 eV of smearing, extrapolated to none, each with a search for lower electronic states, which tries other magnetic orders in r²SCAN only. PBEsol and RPBE use r²SCAN's structures, scaled evenly to their own mean volume of the two leads."}, "checks_and_errors": {"resistance": "This method missed its lab check. On sharp joins of 27 pairs of elemental metals, the main method differed from the resistances measured in cold, mostly sputtered multilayers by a factor of 1.8 on average, with 16 too high, and several off by over threefold. A magnet counted by a quarter of the sum of its two spins' resistances. Without the 4 pairs that mix most in those samples the mean factor was 1.6. Where two pairs' measurements differ by over 75%, it ordered them rightly 83% of the time. Through a layer of h-BN it was many orders of magnitude under the one measurement, whose transferred sheet may not have been in clean contact. We found no usable measurement for a conducting liner, a residue or a compound's join. As a second code, SIESTA with TBtrans repeated 88 of our smaller junctions in PBEsol, on the same structures and by the same formula. Of those, 53 had a liner or residue, and 81 were drawn at random. It gave no result on 2 more. It hadn't finished 2 more. Our DFT code's whole resistance differed from SIESTA's by a median 1.9%, and by at most 17%.", "adhesion": "Works of adhesion missed our lab check, on 12 similar pairs, nearly all with Cu. Clean cells at 0 K differed from the measurements, most of which were made hot, by 99% of their size on average (10 too high).", "our_tests_of_these_stacks": "In 12 stacks, longer leads with refined k-points moved the resistance by under 4%, but by 9% through graphene. In eight, denser k-points moved the work by under 1%. Relaxing 4 Å more of each lead moved the work by up to 3%, and the resistance by up to 4% in six joins and by 5, 9 and 21% through three crystalline films. In 12 joins drawn at random, a search of twice the effort from another seed found a form over 0.01 J/m² lower once, by 0.02 J/m². Another orientation can change both values far more. ", "limits": "A real join is often rough, mixed or contaminated. A small repeat has no widely spaced misfit dislocations, and fixes the crystals' orientation and strain."}, "layers_in_r²SCAN": {"lower Cu": {"crystal": "fcc", "surface_cells": 12, "principal_strains_in_the_plane_percent": [-1.0, -2.2], "strain_along_the_normal_percent": 1.1}, "upper Os2Al3": {"crystal": "Os2Al3 type", "surface_cells": 2, "principal_strains_in_the_plane_percent": [2.3, 1.0], "strain_along_the_normal_percent": -0.9, "least_angle_between_its_closest_rows_and_those_of_the_crystal_below_deg": 12}, "atoms_added_to_the_lower_and_the_upper_lead's_perfect_face": [0, 0]}, "resistance": {"by_method": {"r²SCAN": {"specific_resistance_fOhm_m2": 2.54, "conductance_per_fOhm_m2": 0.2563, "perfect_crystal's_ballistic_conductance_per_fOhm_m2": {"lower Cu": 1.11, "upper Os2Al3": 0.55}, "percent_of_channels_reflected": {"lower Cu": 77.0, "upper Os2Al3": 53.4}, "percent_that_must_reflect_for_want_of_a_channel_at_the_same_wavevector_of_this_cell": {"lower Cu": 51.0, "upper Os2Al3": 0.0}, "change_in_the_resistance_on_every_other_k_point_percent": -1.8}, "PBEsol": {"specific_resistance_fOhm_m2": 2.41, "conductance_per_fOhm_m2": 0.2678, "perfect_crystal's_ballistic_conductance_per_fOhm_m2": {"lower Cu": 1.11, "upper Os2Al3": 0.572}, "percent_of_channels_reflected": {"lower Cu": 76.0, "upper Os2Al3": 53.2}, "percent_that_must_reflect_for_want_of_a_channel_at_the_same_wavevector_of_this_cell": {"lower Cu": 49.0, "upper Os2Al3": 0.0}, "change_in_the_resistance_on_every_other_k_point_percent": -2.1}, "LAK": {"specific_resistance_fOhm_m2": 2.74, "conductance_per_fOhm_m2": 0.2435, "perfect_crystal's_ballistic_conductance_per_fOhm_m2": {"lower Cu": 1.11, "upper Os2Al3": 0.547}, "percent_of_channels_reflected": {"lower Cu": 78.2, "upper Os2Al3": 55.5}, "percent_that_must_reflect_for_want_of_a_channel_at_the_same_wavevector_of_this_cell": {"lower Cu": 51.0, "upper Os2Al3": 0.0}, "change_in_the_resistance_on_every_other_k_point_percent": -1.8}, "PBEsol+SOC": {"specific_resistance_fOhm_m2": 2.5, "conductance_per_fOhm_m2": 0.2564, "perfect_crystal's_ballistic_conductance_per_fOhm_m2": {"lower Cu": 1.11, "upper Os2Al3": 0.528}, "percent_of_channels_reflected": {"lower Cu": 77.0, "upper Os2Al3": 51.4}, "percent_that_must_reflect_for_want_of_a_channel_at_the_same_wavevector_of_this_cell": {"lower Cu": 53.0, "upper Os2Al3": 0.0}, "change_in_the_resistance_on_every_other_k_point_percent": -0.9}}, "range_across_methods_as_percent_of_their_mean": 13.1, "what_it_adds_to_a_via_of_10_by_10_nm_in_r²SCAN_ohm": 25.4, "specific_resistance_if_the_join_scattered_every_electron_at_random_from_r²SCAN's_leads_fOhm_m2": 1.36}, "adhesion": {"lower Cu | upper Os2Al3": {"work_of_adhesion_J_m2": {"r²SCAN": 3.17, "PBEsol": 3.32, "RPBE": 2.47}, "work_functions_of_the_parted_faces_in_r²SCAN_eV": {"lower half": 4.93, "upper half": 4.83}}}, "bonds_and_charges_in_r²SCAN": {"lower Cu | upper Os2Al3": {"spacing_of_the_two_first_layers_A": 2.22, "their_ranges_of_heights_A": [0.28, 0.24], "pairs_of_the_two_materials": {"Cu-Al": {"shortest_A": 2.42, "within_3.04_A": {"per_nm2": 26.4, "mean_A": 2.66}}, "Cu-Os": {"shortest_A": 2.45, "within_3.31_A": {"per_nm2": 23.3, "mean_A": 2.8}}}, "atoms_at_the_interface": {"lower Cu": {"Cu": {"atoms": 12, "mean_bader_charge_e": -0.13}}, "upper Os2Al3": {"Al": {"atoms": 6, "mean_bader_charge_e": 1.99}, "Os": {"atoms": 4, "mean_bader_charge_e": -2.5}}}}, "the leads' deeper relaxed planes": {"lower Cu": {"Cu": {"atoms": 24, "mean_bader_charge_e": 0.0}}, "upper Os2Al3": {"Al": {"atoms": 12, "mean_bader_charge_e": 2.14}, "Os": {"atoms": 8, "mean_bader_charge_e": -3.25}}}, "net_bader_charge_e_per_nm2": {"lower Cu": -2.5, "upper Os2Al3": 2.5}}, "structure": {"about": "The relaxed slab. Its first 24 atoms and its next 20 are perfect crystal, which the lower and the upper lead continue.", "cell_A": [[7.502, 0.0, 0.0], [2.5645, 8.5749, 0.0], [0.0, 0.0, 33.0]], "atoms_A": [["Cu", 2.486, 2.809, 8.588], ["Cu", 8.754, 4.953, 8.588], ["Cu", 7.52, 7.096, 8.588], ["Cu", 3.721, 0.665, 8.588], ["Cu", 4.987, 2.809, 8.588], ["Cu", 3.753, 4.953, 8.588], ["Cu", 2.518, 7.096, 8.588], ["Cu", 6.221, 0.665, 8.588], ["Cu", 7.488, 2.809, 8.588], ["Cu", 6.253, 4.953, 8.588], ["Cu", 5.019, 7.096, 8.588], ["Cu", 1.22, 0.665, 8.588], ["Cu", 1.232, 3.511, 6.5], ["Cu", 7.5, 5.655, 6.5], ["Cu", 6.266, 7.798, 6.5], ["Cu", 2.467, 1.367, 6.5], ["Cu", 3.733, 3.511, 6.5], ["Cu", 2.499, 5.655, 6.5], ["Cu", 8.766, 7.798, 6.5], ["Cu", 4.967, 1.367, 6.5], ["Cu", 6.234, 3.511, 6.5], ["Cu", 4.999, 5.655, 6.5], ["Cu", 3.765, 7.798, 6.5], ["Cu", 7.468, 1.367, 6.5], ["Al", 5.178, 5.076, 23.587], ["Al", 3.896, 0.789, 23.587], ["Al", 9.135, 8.525, 23.587], ["Al", 7.853, 4.238, 23.587], ["Al", 2.503, 5.914, 23.587], ["Al", 1.221, 1.627, 23.587], ["Os", 4.359, 7.687, 23.587], ["Os", 3.077, 3.399, 23.587], ["Os", 7.279, 6.753, 23.587], ["Os", 5.997, 2.465, 23.587], ["Al", 5.819, 7.22, 25.763], ["Al", 4.537, 2.932, 25.763], ["Al", 7.212, 2.094, 25.763], ["Al", 8.494, 6.382, 25.763], ["Al", 3.144, 8.058, 25.763], ["Al", 1.862, 3.771, 25.763], ["Os", 2.436, 1.256, 25.763], ["Os", 3.718, 5.543, 25.763], ["Os", 5.356, 0.322, 25.763], ["Os", 6.638, 4.609, 25.763], ["Cu", 6.331, 0.676, 14.864], ["Cu", 5.166, 2.818, 14.901], ["Cu", 3.798, 4.896, 14.692], ["Cu", 2.512, 7.075, 14.888], ["Cu", 1.277, 0.776, 14.882], ["Cu", 7.591, 2.959, 14.831], ["Cu", 6.213, 5.077, 14.692], ["Cu", 4.935, 7.14, 14.933], ["Cu", 3.797, 0.693, 14.825], ["Cu", 2.632, 2.818, 14.886], ["Cu", 8.788, 5.013, 14.929], ["Cu", 7.479, 7.142, 14.969], ["Cu", 5.024, 1.402, 12.763], ["Cu", 3.802, 3.518, 12.708], ["Cu", 2.533, 5.698, 12.744], ["Cu", 8.795, 7.835, 12.801], ["Cu", 7.518, 1.421, 12.78], ["Cu", 6.288, 3.554, 12.727], ["Cu", 5.027, 5.719, 12.674], ["Cu", 3.784, 7.851, 12.792], ["Cu", 2.515, 1.405, 12.761], ["Cu", 1.312, 3.56, 12.761], ["Cu", 7.563, 5.713, 12.766], ["Cu", 6.287, 7.821, 12.788], ["Cu", 3.748, 2.094, 10.656], ["Cu", 2.523, 4.251, 10.658], ["Cu", 8.784, 6.401, 10.67], ["Cu", 7.545, 8.534, 10.688], ["Cu", 6.252, 2.105, 10.666], ["Cu", 5.02, 4.251, 10.644], ["Cu", 3.771, 6.405, 10.656], ["Cu", 10.041, 8.542, 10.682], ["Cu", 1.248, 2.108, 10.671], ["Cu", 7.523, 4.256, 10.674], ["Cu", 6.292, 6.4, 10.653], ["Cu", 5.038, 8.536, 10.682], ["Al", 5.844, 7.037, 17.222], ["Al", 4.517, 3.112, 17.238], ["Al", 7.095, 1.996, 17.0], ["Al", 8.594, 6.409, 17.067], ["Al", 3.262, 8.109, 17.0], ["Al", 1.771, 3.717, 17.049], ["Os", 2.625, 1.214, 17.084], ["Os", 3.653, 5.6, 17.042], ["Os", 5.123, 0.361, 17.082], ["Os", 6.736, 4.539, 17.028], ["Al", 3.894, 0.792, 19.37], ["Al", 5.184, 5.076, 19.22], ["Al", 7.873, 4.226, 19.254], ["Al", 9.142, 8.528, 19.198], ["Al", 1.207, 1.625, 19.205], ["Al", 2.496, 5.927, 19.259], ["Os", 3.032, 3.411, 19.247], ["Os", 4.348, 7.705, 19.237], ["Os", 6.017, 2.449, 19.237], ["Os", 7.327, 6.738, 19.246], ["Al", 4.535, 2.927, 21.415], ["Al", 5.821, 7.224, 21.416], ["Al", 8.494, 6.375, 21.437], ["Al", 7.221, 2.096, 21.421], ["Al", 1.861, 3.776, 21.438], ["Al", 3.134, 8.056, 21.417], ["Os", 3.724, 5.542, 21.418], ["Os", 2.414, 1.263, 21.426], ["Os", 6.634, 4.608, 21.415], ["Os", 5.377, 0.314, 21.423]]}, "run_times": ["r²SCAN relaxation of a bulk crystal, in our DFT code, 2 runs (1 to 5 atoms): 5 to 52 s each on 8 vCPUs (AMD EPYC).", "r²SCAN relaxation of the bulk crystals on their common plane lattice, in our DFT code (1 atoms): 103 s on 8 vCPUs (AMD EPYC).", "search for the stack's forms with the learned potentials PET-MAD-XS and PET-MAD, 2 runs (110 atoms): 410 to 568 s each on 16 vCPUs (AMD EPYC, Intel Xeon).", "r²SCAN relaxation of the stack, in our DFT code, 6 runs (108 to 110 atoms): 18 to 43 s each on one H200.", "r²SCAN single point of a strained bulk crystal, in our DFT code (1 atoms): 93 s on 8 vCPUs (AMD EPYC).", "r²SCAN single point, in our DFT code, 3 runs (50 to 110 atoms): 28 to 69 s each on one H200.", "r²SCAN relaxation of one of the parted halves, in our DFT code, 2 runs (50 to 60 atoms): 9 to 12 s each on one H200.", "PBEsol relaxation of a bulk crystal, in our DFT code (1 atoms): 4 s on 8 vCPUs (AMD EPYC).", "PBEsol relaxation of a bulk crystal, in our DFT code (5 atoms): 36 s on 16 vCPUs (AMD EPYC).", "PBEsol single point, in our DFT code, 3 runs (50 to 110 atoms): 17 to 30 s each on one H200.", "RPBE relaxation of a bulk crystal, in our DFT code (1 atoms): 5 s on 8 vCPUs (AMD EPYC).", "RPBE relaxation of a bulk crystal, in our DFT code (5 atoms): 19 s on 16 vCPUs (AMD EPYC).", "RPBE single point, in our DFT code, 3 runs (50 to 110 atoms): 15 to 36 s each on one H200.", "r²SCAN transmission in our DFT code (220 atoms): 120 s on one H200.", "PBEsol transmission in our DFT code (220 atoms): 86 s on one H200.", "LAK transmission in our DFT code (220 atoms): 133 s on one H200.", "PBEsol+SOC transmission in our DFT code (220 atoms): 379 s on one H200."]}